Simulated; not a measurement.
{"material": "A free film of tetragonal (P4₂/nmc) ZrO2 with (110) faces, 6 layers of cations thick, in a 1×2 cell, at its crystal's own lattice, bare", "series": ["A free film of tetragonal (P4₂/nmc) ZrO2 with (110) faces, 6 layers of cations thick, at its crystal's own lattice, bare. What changes is the cell, in which a larger one allows more reconstructions.", "A free film of a compound in the phase tetragonal (P4₂/nmc) with (110) faces, 6 layers of cations thick, in a 1×2 cell, at its crystal's own lattice, bare. What changes is the compound."], "method": "Plane-wave PAW DFT in VASP 6.6.1, with static nuclei and a 600 eV cutoff, on a neutral periodic film of Zr24O48 with 14 Å of vacuum and a dipole correction. It was cut from the crystal's r²SCAN+rVV10 structure (indexed on a cell of 3.595, 3.595 and 5.204 Å at 90.0°, 90.0° and 90.0°), with a face of 5.084 × 10.408 Å at 90.0°. Energies are on a 2×1 k-mesh that is shifted off Γ. Levels are on a 2×1 one with Γ, which can miss a band's edge, and so are HSE06's energies, as differences from r²SCAN+rVV10's. One-shot HSE06 is HSE06's energy and levels on r²SCAN+rVV10's orbitals, without self-consistency. There is no vibrational energy, substrate or electrode. The learned potential PET-MAD, with an electrostatic term of ours, relaxed 486 arrangements of a face on 2 cuts of the crystal, with the inside held, and then 55 whole films. It also relaxed 2 starts made from the forms that like films take at another thickness or strain, in a smaller cell or in a like compound. With steps from PET-MAD, r²SCAN+rVV10 relaxed 7 structures, and this is the lowest that keeps the phase. The others ended -0.07, -0.07, -0.86, +1.44, -2.90 and -2.93 eV from it. No larger cell was searched, and no other phase unless this film or a like one fell into it. It was held to the symmetry that it was cut with. The other functionals' values are single points on that structure and on its crystal's. By our own marks, a film keeps its phase if at most a twentieth of its middle layers' bonds break, as few are new, and as vectors they lie within 0.3 Å of the crystal's on average, and keep 40% of the differences between their lengths. A bond that moves by over 1.2 Å counts as broken.", "known_errors": ["r²SCAN+rVV10's bare surface energies, as means over Wulff shapes, against 17 measured on oxides, nearly all by calorimetry on powders: 28% off on average (our mark is 25%), and 7 are too large in size; the changes between them are 79% off (mark 50%), and 37 of 49 go the right way. This missed our marks. The measurements disagree too: monoclinic ZrO2 has 3.45 J/m² by its heat of solution (Radha et al., 2009), and 1.93 by that of adsorbing water (Drazin and Castro, 2015).", "r²SCAN+rVV10's shifts of the outer atoms, against 18 from diffraction on TiO2, Al2O3, MgO and ZnO: 64% off on average (our mark is 40%), and 12 are too large in size; 16 of 18 have the right sign. This missed our marks.", "The crystals' ionisation energies in HSE06, one-shot or self-consistent, against 9 from photoemission on oxides and GaN: 7% off on average (our mark is 10%), and 3 are too large in size; the changes between them are 71% off (mark 50%), and 24 of 27 go the right way. This missed our marks.", "A search with twice the effort, from another seed, found a lower form, by over 0.02 J/m², in 0 of 40 bare films that keep their phase. The largest gain was 0.00 J/m², or 0% of their mean surface energy.", "The records give the forms so found, but a film with no such start may have missed as much.", "In PBEsol, Quantum ESPRESSO's energies for each area differ from VASP's by 1.1% on average, in 82 of our bare films.", "On average over the 319 of our bare ZrO2 films that had both, one-shot HSE06 differs from self-consistent HSE06 by 0.2% in the energy for each area, +0.05 eV (+0.6%) in the ionisation energy and +0.12 eV (+2.4%) in the gap."], "thickness_at_the_crystal's_density_nm": 1.53, "r²SCAN+rVV10_phase": "Of the 96 bonds that its middle has as cut, it has broken 0, and it has made 0 new. As vectors they lie 0.14 Å from the crystal's, and have 108% of the differences between their lengths. The coordination there is 6.8. So it keeps its phase, but only while its symmetry is held. Without its symmetry, the lowest film that was found lies 2.93 eV a cell (122 meV per cation) lower in r²SCAN+rVV10, at the same lattice. Of the 96 bonds that that one's middle has as cut, it has broken 12, and it has made 0 new. As vectors they lie 0.62 Å from the crystal's, and have 31% of the differences between their lengths. The coordination there is 6.6. So it has left its phase, as it was cut. Of the compound's crystals that we calculated, each turned and strained to fit, the nearest to its middle is monoclinic (P2₁/c), with the atoms a root-mean-square 0.27 Å off, and the next is non-polar orthorhombic (Pbcn), at 0.28 Å. That is no close fit.", "energies": {"about": "The film's energy over that of its crystal, for the area of its two faces, so it's their mean.", "surface_energy_J_per_m2": {"r²SCAN+rVV10": 2.051, "r²SCAN": 1.794, "PBEsol": 1.685, "LDA": 1.963, "one-shot HSE06": 1.657, "HSE06": 1.656, "spread_as_percent_of_the_main_value": 19}, "the_compound's_usual_phase": "monoclinic (P2₁/c)", "the_film's_energy_over_that_phase's_crystal_meV_per_cation": {"r²SCAN+rVV10": 625.3, "r²SCAN": 573.4, "PBEsol": 542.3, "LDA": 594.9, "one-shot HSE06": 552.5, "HSE06": 551.1}, "its_own_crystal's_part_of_that_meV_per_cation": {"r²SCAN+rVV10": 60.9, "r²SCAN": 79.8, "PBEsol": 78.7, "LDA": 54.7, "one-shot HSE06": 96.6, "HSE06": 95.3}}, "r²SCAN+rVV10_stress": {"about": "The film's stress beyond its crystal's, as the mean of its two faces. It's positive where a face would shrink, and x is along the cell's first axis.", "surface_stress_N_per_m": {"xx": -0.01, "yy": 1.02, "xy": 0.0}}, "levels_eV": {"the_top's_vacuum_over_the_bottom's": {"r²SCAN+rVV10": 0.0, "r²SCAN": 0.0, "PBEsol": 0.0, "LDA": 0.0, "HSE06": 0.0}, "about_the_edges": "Against the vacuum beside each face. The film's own edges are its last filled and first empty levels, wherever in the film they lie. The crystal's edges are those of the bulk, placed by the mean potential at the middle layers' cations, so they leave out surface states and confinement.", "the_film's_own_edges": {"r²SCAN+rVV10": {"top": {"ionisation_energy": 7.97, "electron_affinity": 3.93}, "bottom": {"ionisation_energy": 7.97, "electron_affinity": 3.93}, "gap": 4.05}, "one-shot HSE06": {"top": {"ionisation_energy": 8.74, "electron_affinity": 3.47}, "bottom": {"ionisation_energy": 8.74, "electron_affinity": 3.47}, "gap": 5.27}, "HSE06": {"top": {"ionisation_energy": 8.73, "electron_affinity": 3.58}, "bottom": {"ionisation_energy": 8.73, "electron_affinity": 3.58}, "gap": 5.15}}, "the_crystal's_edges": {"r²SCAN+rVV10": {"top": {"ionisation_energy": 8.4, "electron_affinity": 3.82}, "bottom": {"ionisation_energy": 8.4, "electron_affinity": 3.82}, "gap": 4.58}, "one-shot HSE06": {"top": {"ionisation_energy": 9.12, "electron_affinity": 3.33}, "bottom": {"ionisation_energy": 9.12, "electron_affinity": 3.33}, "gap": 5.79}, "HSE06": {"top": {"ionisation_energy": 9.14, "electron_affinity": 3.44}, "bottom": {"ionisation_energy": 9.14, "electron_affinity": 3.44}, "gap": 5.7}}}, "r²SCAN+rVV10_structure": {"about": "Coordinations are Hoppe's effective ones, with their weighted bond lengths. An anion's charge is Bader's, with its hydrogens'. A face's anions are those down to 1.2 Å under its outer layer of cations.", "space_group_within_0.05_A": "P222_1", "its_cut_leaves_two_like_faces": true, "the_crystal": {"coordination": 6.7, "bond_A": 2.156, "bader_charge_e": 2.68, "anions": ["16 O on 4 cations at 2.23 Å, -1.34 e"]}, "layers_of_cations_from_the_top": {"coordination": [5.3, 6.2, 6.8, 6.8, 6.2, 5.3], "bond_A": [2.089, 2.136, 2.164, 2.164, 2.136, 2.089], "bader_charge_e": [2.6, 2.67, 2.69, 2.69, 2.67, 2.6]}, "spacings_between_them_A": [2.456, 2.598, 2.541, 2.598, 2.456], "their_changes_from_the_crystal's_percent": [-3.4, 2.2, 0.0, 2.2, -3.4], "each_face's_anions_and_any_foreign_ones_inside": {"top": ["4 O on 2 cations at 1.99 Å, -1.23 e", "4 O on 4 cations at 2.27 Å, -1.38 e"], "bottom": ["4 O on 2 cations at 1.99 Å, -1.23 e", "4 O on 4 cations at 2.27 Å, -1.38 e"]}, "cell_A": [[5.084, 0.0, 0.0], [0.0, 10.408, 0.0], [0.0, 0.0, 28.8]], "fractional_positions": {"O": "0.7370 0.3639 0.7576; 0.2630 0.1361 0.7576; 0.7325 0.6393 0.7561; 0.2675 0.8607 0.7561; 0.2390 0.3851 0.6884; 0.7610 0.1149 0.6884; 0.2086 0.6376 0.6858; 0.7914 0.8624 0.6858; 0.2666 0.1357 0.6701; 0.7334 0.3643 0.6701; 0.2876 0.8891 0.6682; 0.7124 0.6109 0.6682; 0.7719 0.1523 0.5918; 0.2281 0.3477 0.5918; 0.7584 0.9006 0.5915; 0.2416 0.5994 0.5915; 0.7095 0.4071 0.5842; 0.2905 0.0929 0.5842; 0.7654 0.6571 0.5838; 0.2346 0.8429 0.5838; 0.2500 0.1518 0.5000; 0.2500 0.3981 0.5000; 0.7500 0.1019 0.5000; 0.7500 0.3482 0.5000; 0.2500 0.6468 0.5000; 0.2500 0.9012 0.5000; 0.7500 0.5988 0.5000; 0.7500 0.8532 0.5000; 0.7346 0.6571 0.4162; 0.2654 0.8429 0.4162; 0.7905 0.4071 0.4158; 0.2095 0.0929 0.4158; 0.7416 0.9006 0.4085; 0.2584 0.5994 0.4085; 0.7281 0.1523 0.4082; 0.2719 0.3477 0.4082; 0.2124 0.8891 0.3318; 0.7876 0.6109 0.3318; 0.2334 0.1357 0.3299; 0.7666 0.3643 0.3299; 0.2914 0.6376 0.3142; 0.7086 0.8624 0.3142; 0.2610 0.3851 0.3116; 0.7390 0.1149 0.3116; 0.7675 0.6393 0.2439; 0.2325 0.8607 0.2439; 0.7630 0.3639 0.2424; 0.2370 0.1361 0.2424", "Zr": "0.5000 0.2500 0.7223; 0.0953 0.9973 0.7189; 0.9047 0.5027 0.7189; 0.5000 0.7500 0.7182; 0.0000 0.2500 0.6373; 0.5364 0.0105 0.6338; 0.4636 0.4895 0.6338; 0.0000 0.7500 0.6323; 0.0124 0.9991 0.5445; 0.9876 0.5009 0.5445; 0.5000 0.2500 0.5444; 0.5000 0.7500 0.5431; 0.0000 0.7500 0.4569; 0.0000 0.2500 0.4556; 0.4876 0.9991 0.4555; 0.5124 0.5009 0.4555; 0.5000 0.7500 0.3677; 0.9636 0.0105 0.3662; 0.0364 0.4895 0.3662; 0.5000 0.2500 0.3627; 0.0000 0.7500 0.2818; 0.4047 0.9973 0.2811; 0.5953 0.5027 0.2811; 0.0000 0.2500 0.2777"}}, "run_times": ["a crystal's r²SCAN+rVV10 relaxation in VASP, with steps from PET-MAD, 10 runs (12 to 24 atoms): 274 to 1,537 s each on 16 vCPUs (AMD EPYC, Intel Xeon).", "a search of the faces with the learned potential PET-MAD, 5 runs (36 to 72 atoms): 191 to 557 s each on 16 vCPUs (AMD EPYC, Intel Xeon).", "a film's r²SCAN+rVV10 relaxation in VASP, with steps from PET-MAD, 14 runs (36 to 72 atoms): 524 to 2,236 s each on 16 vCPUs (AMD EPYC, Intel Xeon).", "relaxations with the learned potential PET-MAD, 6 runs (36 to 72 atoms): 49 to 82 s each on 8 vCPUs (AMD EPYC, Intel Xeon).", "a film's single points in VASP, in r²SCAN+rVV10, r²SCAN, PBEsol and the LDA, with Bader's charges by critic2 (72 atoms): 1,916 s on 16 vCPUs (Intel Xeon).", "a film's one-shot HSE06 single point in VASP, after one in r²SCAN+rVV10 (72 atoms): 996 s on 16 vCPUs (AMD EPYC).", "a film's HSE06 single point in VASP, after one in r²SCAN+rVV10 (72 atoms): 3,906 s on 32 vCPUs (AMD EPYC).", "a crystal's single points in VASP, in r²SCAN+rVV10, r²SCAN, PBEsol and the LDA, with Bader's charges by critic2 (24 atoms): 456 s on 8 vCPUs (AMD EPYC).", "a crystal's one-shot HSE06 single point in VASP, after one in r²SCAN+rVV10 (24 atoms): 134 s on 16 vCPUs (AMD EPYC).", "a crystal's HSE06 single point in VASP, after one in r²SCAN+rVV10, 3 runs (12 to 24 atoms): 952 to 1,158 s each on 32 vCPUs (AMD EPYC).", "a crystal's single points in VASP, in r²SCAN+rVV10, r²SCAN, PBEsol and the LDA, with Bader's charges by critic2, 2 runs (12 atoms): 155 to 179 s each on 16 vCPUs (AMD EPYC).", "a crystal's one-shot HSE06 single point in VASP, after one in r²SCAN+rVV10, 2 runs (12 atoms): 183 to 197 s each on 8 vCPUs (AMD EPYC).", "a crystal's r²SCAN+rVV10 relaxation in VASP, with steps from PET-MAD, 2 runs (12 atoms): 330 to 446 s each on 8 vCPUs (Intel Xeon)."]}